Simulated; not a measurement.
{"formula": "Ba5SiO4Br6", "space_group": "C2/c", "property": "spin–orbit splittings at the band edges", "method": {"name": "r²SCAN with spin–orbit coupling", "program": "dft", "known_error": "In our tests on 11 semiconductors with no atom heavier than tellurium, r²SCAN's split-off energies were typically 5% under the measured ones (in Carrier and Wei, arXiv:cond-mat/0403409), while its gaps are usually too narrow, and its spin splittings have had only one test against measurement (Sakano et al., arXiv:1205.3005)."}, "notes": ["The bands, and so the gap, were made self-consistent with spin–orbit coupling, with no atom moved.", "The crystal has an inversion, which with time reversal keeps every level twofold, so no band's spins are split.", "The remaining notes are on the crystal's structure and ground state.", "The gap in r²SCAN+rVV10 is typically 20 to 30% too narrow, by our tests."], "caution": "Some of these results are doubtful; see the notes after them.", "structure": {"cell": {"a": 9.69, "b": 15.154, "c": 12.073, "beta": 105.18}, "sites": [["Ba", "4e", 0, 0.7095, 0.25], ["Ba", "8f", 0.0501, 0.122, 0.4839], ["Ba", "8f", 0.1598, 0.4242, 0.1349], ["Si", "4e", 0, 0.9251, 0.25], ["O", "8f", 0.0773, 0.0195, 0.8658], ["O", "8f", 0.1185, 0.1402, 0.7158], ["Br", "4c", 0.25, 0.25, 0], ["Br", "4e", 0, 0.2564, 0.25], ["Br", "8f", 0.134, 0.3496, 0.5507], ["Br", "8f", 0.1879, 0.4678, 0.8675]], "relaxed_in": "r²SCAN+rVV10", "starting_structure": "a calculated one from the Materials Project"}, "values": {"r²SCAN_gap_without_the_coupling_eV": 5.18, "r²SCAN_gap_with_the_coupling_eV": 5.14, "valence_top_at": "Γ", "conduction_bottom_at": "Γ", "valence_spin_splitting_meV": 0, "valence_spin_splitting_coefficient_α_eV_Å": 0, "conduction_spin_splitting_meV": 0, "conduction_spin_splitting_coefficient_α_eV_Å": 0}, "ground_state": {"method": "r²SCAN+rVV10", "program": "dft", "energy_above_hull_meV_per_atom": 0, "magnetic_order": "none"}, "notes_on_the_results": {"notes": ["Without the coupling, the valence edge at Γ has three levels within 140 meV. With it, the second pair of levels there lies 74 meV lower than the first, and the third 170 meV lower. The closest fit to one threefold level has a split-off energy of 83 meV. That doesn't count as a value, since without the coupling another level lies only 129 meV beyond them, and may be among those pairs.", "Without the coupling, the conduction edge isn't a threefold level that lies clear of the other bands, so it gets no split-off energy."]}, "run_times": {"this_property": ["r²SCAN single point (32 atoms, 12 k-points): 27 s on 4 vCPUs (AMD EPYC).", "r²SCAN single point (32 atoms, 45 k-points): 23 s on 16 vCPUs (AMD EPYC).", "r²SCAN single point with band energies, 2 runs (32 atoms, 12 k-points): 15 s (bands at 11 k-points) and 33 s (bands at 56 k-points) on 16 vCPUs (AMD EPYC).", "r²SCAN+SOC single point with band energies (32 atoms, 12 k-points, with a search for the band edges over many further k-points): 63 s on 16 vCPUs (AMD EPYC).", "Together these used 38 vCPU-minutes."]}}